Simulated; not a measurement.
{"material": "amorphous Zr₆₁Ti₂₁Y₁₈ oxide", "family": "amorphous high-κ oxides", "design": {"base": "Zr", "second": "Ti", "second_percent": 21, "third": "Y", "third_percent": 18, "fourth": null, "fourth_percent": 0, "nitrogen": 0}, "nominal_atomic_percent": {"O": 65.64, "Ti": 7.22, "Y": 6.19, "Zr": 20.96}, "method": "One cell of this glass, which learned potentials quenched from the melt and DFT then relaxed. One cell's values scatter about the glass's. Springs kept the hot anions from pairing. So fast a quench leaves more disorder than a real glass has, and the composition may really crystallise or unmix. VASP then calculated the cells in r²SCAN+rVV10 at one k-point, without spin. A cell counts as relaxed if no force is over 0.15 eV/Å. A learned potential proposes how the ions follow a strain or a field, and directions in which it slides are pinned. That can leave one cell's modulus a fifth too high. The moduli are Voigt's averages, an upper bound. Neighbours are counted within 1.32 times the cation's usual distance to its three nearest anions, and their means are over the cations. The mean bond length averages each kind of bond's median. The formation energy is from the elements' crystals and molecules, whose runs had their own cutoff and k-meshes, with no correction. The electrons' responses are plain r²SCAN's. The spectrum is of independent electrons on a finer mesh, with the empty bands raised by HSE06's shift. Tauc's line is fitted where α is 30,000 to 200,000 per cm, and no gap is given where it ends well below the cells' lowest transitions. The index is at 633 nm, from ε∞ in a finite field, with that spectrum's dispersion.", "check_against_measurements": {"summary": "Against measurements on dense films and bulk glasses of oxides and oxynitrides, this method's mean error, and its root-mean-square error in a change, were: density 1% low and 5% (45 cases); Young's modulus 18% low and 21% (29 cases); index 1% high and 3% (34 cases); dielectric constant κ 3% low and 37% (76 cases); Tauc gap 13% low and 23% (31 cases, and 1 with no value). Over amorphous materials of all sorts, they were 1% high and 2% for 50 bond lengths, and 1% high and 13% for 53 coordination numbers. No formation energy or thermal conductivity was compared.", "properties": {"density": {"bar": "met", "least_change_taken_as_resolved": "12%"}, "Young's modulus": {"bar": "missed, with an error in a change of 21% (23% among films), against a bar of 11% and 64% for predicting no change", "least_change_taken_as_resolved": "26%"}, "refractive index": {"bar": "missed, with an error in a change of 4.1% among films, against a bar of 3.5% and 19% for predicting no change", "least_change_taken_as_resolved": "7%"}, "dielectric constant κ": {"bar": "missed, with an error in a change of 37% (45% among films), against a bar of 15% and 90% for predicting no change", "least_change_taken_as_resolved": "57%"}, "Tauc gap": {"bar": "missed, with an error in a change of 23%, against a bar of 9% and 39% for predicting no change", "least_change_taken_as_resolved": "26%"}, "mean bond length": {"bar": "missed, with an error in a change of 2.7% among films, against a bar of 2% and 22% for predicting no change", "least_change_taken_as_resolved": "4%"}, "mean coordination number": {"bar": "missed, with an error in a change of 13% (15% among films), against a bar of 10% and 69% for predicting no change", "least_change_taken_as_resolved": "17%"}}}, "known_limit": "In the comparison with measurements, five of nine films with much La or Zr had a calculated κ of 1.6 to 1.8 times the measured one, though two of LaLuO₃ had a third too little. So a rise in κ that comes from adding either may not be real.", "atoms_in_the_cell": {"O": 63, "Ti": 7, "Y": 6, "Zr": 20}, "density_g_per_cm3": 5.015, "youngs_modulus_gpa": 127.44, "mean_coordination": 6.121, "mean_bond_length_angstrom": 2.131, "formation_energy_ev_per_atom": -3.623, "bulk_modulus_gpa": 124.022, "shear_modulus_gpa": 47.955, "failures": [], "structure_from_the_learned_potential": {"cubic_cell_side_angstrom": 10.704, "positions_angstrom": {"O": [[8.836, 5.157, 5.786], [6.445, 4.916, 8.866], [10.014, 7.123, 3.878], [0.347, 4.286, 4.822], [5.689, 7.418, 9.741], [8.41, 3.12, 8.129], [7.546, 8.484, 3.812], [9.056, 3.327, 2.71], [2.376, 0.36, 7.704], [0.99, 6.987, 0.124], [5.02, 7.434, 3.044], [5.461, 3.726, 3.171], [0.474, 8.446, 1.996], [0.932, 4.536, 9.754], [7.539, 5.438, 3.291], [2.025, 1.845, 9.696], [3.107, 8.384, 1.615], [9.734, 7.024, 8.723], [1.231, 7.633, 6.875], [7.1, 8.015, 7.813], [1.997, 9.84, 5.397], [4.204, 0.931, 0.024], [6.374, 7.02, 5.555], [10.476, 9.962, 7.662], [3.277, 6.048, 0.97], [7.568, 10.404, 7.582], [7.214, 0.474, 10.294], [6.059, 2.5, 5.744], [5.739, 9.36, 0.614], [6.959, 1.547, 2.748], [9.725, 1.674, 10.007], [2.062, 0.047, 1.385], [9.107, 8.323, 6.19], [7.499, 0.319, 5.104], [8.201, 4.346, 0.087], [5.969, 2.048, 8.455], [8.298, 7.311, 1.319], [0.08, 10.116, 10.211], [5.831, 5.54, 1.175], [2.608, 3.301, 5.22], [0.875, 2.419, 1.534], [3.114, 5.666, 8.6], [0.755, 1.595, 4.171], [3.546, 3.587, 10.64], [2.25, 8.445, 9.166], [0.865, 5.077, 7.267], [5.295, 9.689, 5.151], [8.437, 9.05, 9.797], [0.328, 5.005, 2.229], [1.925, 7.429, 4.132], [4.698, 0.07, 2.78], [3.211, 2.559, 2.385], [8.958, 10.538, 1.718], [0.554, 2.153, 7.135], [4.46, 4.968, 6.086], [4.663, 9.998, 8.3], [2.735, 5.053, 3.237], [3.909, 1.252, 5.476], [9.031, 2.318, 5.69], [6.18, 2.772, 0.484], [3.519, 2.966, 7.751], [10.007, 9.864, 4.125], [3.85, 7.613, 6.478]], "Ti": [[6.985, 3.364, 9.467], [2.618, 4.021, 9.177], [6.585, 6.924, 3.809], [2.496, 1.653, 0.913], [9.206, 8.669, 8.009], [9.008, 0.033, 10.648], [4.295, 3.199, 6.044]], "Y": [[9.177, 1.194, 3.766], [7.806, 6.485, 10.13], [3.589, 9.043, 3.773], [5.365, 6.412, 7.546], [2.366, 5.758, 5.679], [10.243, 3.665, 0.484]], "Zr": [[5.859, 0.666, 1.174], [7.532, 1.66, 6.882], [5.642, 0.875, 4.368], [6.398, 9.414, 9.293], [0.492, 0.892, 8.714], [4.036, 1.201, 8.773], [1.556, 9.044, 0.365], [1.649, 6.6, 2.143], [4.836, 7.387, 0.936], [7.122, 9.032, 5.877], [1.891, 1.293, 5.763], [0.262, 8.505, 5.16], [7.108, 3.729, 2.083], [9.978, 3.906, 6.734], [9.225, 8.566, 2.492], [9.474, 5.184, 3.899], [2.791, 9.02, 7.299], [1.452, 3.36, 3.303], [4.151, 4.37, 1.777], [1.094, 6.561, 8.826]]}}, "structure_relaxed_by_dft": {"cubic_cell_side_angstrom": 10.701, "positions_angstrom": {"O": [[8.836, 5.176, 5.796], [6.443, 4.908, 8.866], [9.985, 7.13, 3.886], [0.358, 4.31, 4.829], [5.696, 7.404, 9.73], [8.421, 3.126, 8.134], [7.524, 8.484, 3.807], [9.068, 3.333, 2.713], [2.37, 0.375, 7.703], [1.024, 6.968, 0.122], [5.018, 7.454, 3.051], [5.435, 3.705, 3.181], [0.446, 8.409, 1.977], [0.935, 4.531, 9.746], [7.528, 5.426, 3.312], [2.033, 1.79, 9.731], [3.109, 8.355, 1.604], [9.725, 6.994, 8.733], [1.194, 7.654, 6.877], [7.127, 7.996, 7.819], [1.996, 9.854, 5.402], [4.204, 0.909, 0.053], [6.35, 7.033, 5.567], [10.433, 9.98, 7.687], [3.307, 6.018, 0.942], [7.525, 10.398, 7.573], [7.205, 0.485, 10.256], [6.071, 2.509, 5.752], [5.77, 9.343, 0.623], [6.975, 1.566, 2.76], [9.717, 1.677, 10.008], [2.056, 0.002, 1.495], [9.102, 8.342, 6.171], [7.511, 0.322, 5.109], [8.193, 4.339, 0.098], [5.966, 2.06, 8.459], [8.274, 7.301, 1.314], [0.088, 10.133, 10.242], [5.851, 5.531, 1.187], [2.617, 3.312, 5.201], [0.866, 2.404, 1.537], [3.12, 5.687, 8.594], [0.751, 1.618, 4.189], [3.599, 3.579, 10.544], [2.231, 8.458, 9.164], [0.902, 5.066, 7.272], [5.286, 9.701, 5.152], [8.444, 9.05, 9.777], [0.33, 5.001, 2.224], [1.916, 7.437, 4.118], [4.723, 0.074, 2.771], [3.207, 2.545, 2.36], [8.871, 10.517, 1.707], [0.558, 2.175, 7.149], [4.456, 4.975, 6.084], [4.651, 10.008, 8.322], [2.752, 5.044, 3.209], [3.917, 1.268, 5.438], [9.035, 2.335, 5.688], [6.165, 2.774, 0.501], [3.493, 2.953, 7.715], [10.007, 9.87, 4.103], [3.827, 7.603, 6.487]], "Ti": [[6.996, 3.361, 9.473], [2.614, 4.037, 9.135], [6.572, 6.918, 3.82], [2.472, 1.587, 0.943], [9.196, 8.632, 7.994], [8.989, 0.028, 10.634], [4.307, 3.209, 6.019]], "Y": [[9.186, 1.199, 3.761], [7.81, 6.47, 10.116], [3.583, 9.072, 3.748], [5.352, 6.41, 7.554], [2.367, 5.752, 5.656], [10.238, 3.669, 0.491]], "Zr": [[5.885, 0.663, 1.177], [7.537, 1.66, 6.884], [5.658, 0.89, 4.365], [6.394, 9.404, 9.284], [0.482, 0.898, 8.718], [4.035, 1.22, 8.795], [1.546, 9.033, 0.38], [1.677, 6.579, 2.127], [4.856, 7.375, 0.937], [7.113, 9.034, 5.869], [1.901, 1.32, 5.773], [0.272, 8.509, 5.14], [7.104, 3.726, 2.109], [9.98, 3.913, 6.739], [9.198, 8.562, 2.489], [9.472, 5.188, 3.9], [2.788, 9.034, 7.299], [1.452, 3.367, 3.297], [4.166, 4.333, 1.724], [1.095, 6.561, 8.815]]}}, "run_times": ["melt and quench on the learned potential PET-MAD-S 1.6 (with VASP's single points, to correct its pressure), 6 runs (96 to 102 atoms): 7,544 to 10,258 s each on 4 vCPUs (AMD EPYC, Intel Xeon).", "r²SCAN+rVV10 relaxation in VASP, 6 runs (96 to 102 atoms): 639 to 1,005 s each on 16 vCPUs (AMD EPYC, Intel Xeon).", "r²SCAN response to a field in VASP, 4 runs (99 to 102 atoms): 1,280 to 2,288 s each on 16 vCPUs (AMD EPYC, Intel Xeon).", "r²SCAN+rVV10 force constants in VASP, 4 runs (99 to 102 atoms): 581 to 834 s each on 16 vCPUs (AMD EPYC, Intel Xeon).", "r²SCAN+rVV10 elastic constants in VASP, 6 runs (96 to 102 atoms): 996 to 1,522 s each on 16 vCPUs (AMD EPYC, Intel Xeon).", "HSE06 levels in VASP, 4 runs (99 to 102 atoms): 275 to 363 s each on 16 vCPUs (AMD EPYC, Intel Xeon).", "r²SCAN optical spectrum in VASP, 4 runs (99 to 102 atoms): 817 to 1,065 s each on 16 vCPUs (AMD EPYC)."]}